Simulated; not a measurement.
{"formula": "K2PdCl6", "space_group": "Fm-3m", "property": "Bader charges", "method": {"name": "r²SCAN, with Bader's analysis of the density", "program": "our DFT code", "known_error": "In our tests on over 100 crystals, our DFT code's and VASP's mean charges of an element differed by 0.01 e in the median, and by about 0.3 e at most, in perchlorates, where our DFT code's match a calculation with all the electrons."}, "notes": ["A Bader charge is not an oxidation state: in a salt it's usually smaller, and in an alloy it also counts how the atoms share the space.", "Our own script averages the atoms' charges, and gives any maximum of the density on a bond between two like atoms of a non-metal or metalloid to those atoms.", "The remaining notes are on the crystal's structure and ground state.", "In our tests on compounds of Rh, Ir, Pd, Pt or Au with oxygen or a halogen, the gap in r²SCAN was typically 30 to 50% narrower than HSE06's, which may itself be too wide."], "structure": {"cell": {"a": 9.758}, "sites": [["K", "8c", 0.25, 0.25, 0.25], ["Pd", "4a", 0, 0, 0], ["Cl", "24e", 0.2385, 0, 0]], "relaxed_in": "r²SCAN", "starting_structure": "a measured one from the Crystallography Open Database"}, "values": {"mean_charges_e": {"K": 0.89, "Pd": 1.04, "Cl": -0.47}, "mean_basin_volumes_Å3": {"K": 21.6, "Pd": 12.5, "Cl": 29.4}}, "ground_state": {"method": "r²SCAN", "program": "our DFT code", "energy_above_hull_meV_per_atom": 0, "magnetic_order": "none"}, "run_times": {"this_property": ["Our DFT code, r²SCAN single point with Bader charges (9 atoms, 6×6×6 k-mesh): 7 s on 4 vCPUs (AMD EPYC)."]}}